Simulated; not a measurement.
{"step": "cyclo[C(C(C)(CH2))CHCHC(CH2)CHCH]* + O* → cyclo[C(C(C)(CH))CHCHC(CH2)CHCH]* + OH*", "face": "Ru(0001)", "about": "Part of a network of reactions for the thermal atomic layer deposition of Ru on itself. The slab was cut from the crystal at rev-vdW-DF2's lattice (a = 2.711, c = 4.276 Å), and is 6.4 Å thick, with its lowest 50% of atoms held. In rev-vdW-DF2's tests of this slab with Cl, CO and an adatom, a finer k-mesh than the energies' moved an energy of adsorption by up to 0.01 eV (0.5%), a wider cell (where the site was the same) by 0.01 eV (0.6%), and more held layers by 0.07 eV (3.3%), where the percentages are of those energies' mean size.", "method": "Plane-wave PAW DFT in our DFT code. rev-vdW-DF2 made the structures and vibrations, from starts that learned potentials proposed, and r²SCAN+rVV10, optB88-vdW and RPBE are single points on those structures. optB88-vdW is close kin to rev-vdW-DF2, so their agreement shows little, and RPBE has no dispersion, so it binds large fragments too weakly. A star marks what is adsorbed. Each fragment is alone in its cell on a clean face, where a film that grows is crowded and rough. Energies are electronic, with no zero-point energy unless they say so. The slab is Ru100, with its lowest 50 atoms held, in a cell of 1.59 nm² by 22.5 Å, with a dipole correction. Its k-mesh is 2×2 shifted for structures and 3×3 shifted for energies, which are extrapolated from a Gaussian smearing of 0.2 eV. Each energy had a search for lower electronic states. rev-vdW-DF2's also tested for a magnet, and the other methods have spin only where it found one. Wavenumbers are with the slab held still, so by the reduced mass the stretch of a bond to one of its atoms is too low, by up to about half where that atom is much the lighter. Reactants and products are each at their lowest found, and apart, from runs that aren't among those timed here. Atoms count as bonded within 1.22 times the sum of their covalent radii plus 0.1 Å, and hollows of different stacking aren't told apart.", "search": "The learned potential PET-MAD began 18 scans and 40 guesses with the bonds half made, and refined the lowest, which it also tried at 24 other places. Another learned potential climbed from 32 copies of the lowest tops. DFT tried 3 of the lowest paths, and a lower one may exist. Moves between sites and conformers are taken to be faster than the step. One calculator jumped between all these structures, which is the likely cause of any warning on its trajectory's energy.", "known_errors": ["Against 15 barriers of small molecules on Ru, Rh, Ir and NiAl, derived from measurements (three are those of functionals that match molecular beams, one of them RPBE), the mean absolute error was 0.41 eV (46% of the mean size) in rev-vdW-DF2, 0.50 (55%) in r²SCAN+rVV10, 0.35 (39%) in optB88-vdW and 0.16 (18%) in RPBE. On average rev-vdW-DF2 put the 7 from the gas 0.56 eV (77%) too low, the 5 splittings on the surface 0.29 eV (31%) too low and the 3 recombinations 0.28 eV (22%) too high. In rev-vdW-DF2, 29 differences between them of over 0.2 eV (0.87 on average) were 58% off, and 86% had the right sign. So rev-vdW-DF2 missed our pass mark (0.2 eV and 25%, with differences under 50% off and 85% right in sign). RPBE met it. Trends between faces are barely tested. No measured case had a halogen, a precursor or a large ligand, or was on Mo or a silicide.", "A random 162 steps were searched again on PET-MAD alone, about three times as hard and from another seed. In rev-vdW-DF2 its top was over 0.1 eV lower (about 14% of a typical barrier) in 24, and that much higher in 11. Only 10 of the lower ones were converged saddles that lead to the products, and those were at most 0.5 eV lower.", "As a test of the program alone, VASP made r²SCAN+rVV10 single points on the same structures for 1099 steps of smaller fragments without spin. Its barriers differed from our DFT code's by a mean 0.004 eV (0.6% of their mean size), and by at most 0.03."], "outcome": "The top is a saddle that was converged on DFT's forces, with a negative curvature along its mode. DFT relaxations from its two sides gave the structures before and after it. Those could stop at 0.05 eV/Å, so either may be a shelf and no true minimum.", "top_above_the_reactants_eV": {"rev-vdW-DF2": 1.72, "r²SCAN+rVV10": 1.85, "optB88-vdW": 1.8, "RPBE": 1.75, "range": "0.13 eV, 7% of their mean size (0.13 eV without RPBE)"}, "reaction_energy_eV": {"rev-vdW-DF2": 0.88, "r²SCAN+rVV10": 0.86, "optB88-vdW": 0.98, "RPBE": 0.97, "range": "0.12 eV, 13% of their mean size (0.12 eV without RPBE)", "signs": "agree"}, "rates": {"about": "By transition-state theory, at kT/h over the highest in free energy of the top and the two sides, with no tunnelling, diffusion or count of equivalent paths. Where two fragments meet, a constant is per site, and is to be multiplied by both coverages. The adsorbate's atoms vibrate harmonically on a rigid slab, with imaginary modes and those under 50 cm⁻¹ raised to that, which understates the entropy of what is loosely bound.", "°C": [200, 300, 400], "forward": {"rev-vdW-DF2_zero_point_change_to_the_top_eV": -0.16, "rev-vdW-DF2_prefactor_over_the_top_at_300_°C_per_s": "1.1e+13", "log10_rate_constant_per_s": {"rev-vdW-DF2": [-3.7, -0.7, 1.4], "r²SCAN+rVV10": [-5.1, -1.8, 0.4], "optB88-vdW": [-4.5, -1.4, 0.8], "RPBE": [-4.0, -1.0, 1.2], "range": [1.4, 1.1, 1.0], "range_without_RPBE": [1.4, 1.1, 1.0]}}, "backward": {"rev-vdW-DF2_zero_point_change_to_the_top_eV": -0.09, "rev-vdW-DF2_prefactor_over_the_top_at_300_°C_per_s": "4.8e+12", "log10_rate_constant_per_s": {"rev-vdW-DF2": [4.6, 6.0, 7.0], "r²SCAN+rVV10": [3.1, 4.8, 5.9], "optB88-vdW": [5.0, 6.3, 7.3], "RPBE": [5.3, 6.6, 7.5], "range": [2.2, 1.8, 1.6], "range_without_RPBE": [1.9, 1.5, 1.4]}}}, "in_rev-vdW-DF2": {"apart": {"cyclo[C(C(C)(CH2))CHCHC(CH2)CHCH]*": "C to 3 Ru; C to 1 Ru (×9)", "O*": "O to 3 Ru", "cyclo[C(C(C)(CH))CHCHC(CH2)CHCH]*": "C to 3 Ru; C to 1 Ru (×8); C to 2 Ru", "OH*": "O to 3 Ru"}, "along_the_path": {"before": {"eV_against_the_top_on_the_structures_mesh": -1.37, "parting_C3–H4_Å": 1.1, "forming_H4–O19_Å": 2.65, "bonded": "C to 3 Ru; C to 1 Ru (×9); O to 3 Ru"}, "top": {"eV_against_the_top_on_the_structures_mesh": 0.0, "parting_C3–H4_Å": 1.44, "forming_H4–O19_Å": 1.26, "bonded": "C to 3 Ru; C to 1 Ru (×9); O to 2 Ru"}, "after": {"eV_against_the_top_on_the_structures_mesh": -0.69, "parting_C3–H4_Å": 2.8, "forming_H4–O19_Å": 0.98, "bonded": "C to 3 Ru; C to 1 Ru (×8); C to 2 Ru; O to 2 Ru"}}, "at_the_top": {"bonds_to_the_slab_Å": {"C1–Ru(s)": [1.98, 1.99, 2.12], "C2–Ru(s)": [2.11], "C3–Ru(s)": [2.18], "C6–Ru(s)": [2.4], "C7–Ru(s)": [2.23], "C9–Ru(s)": [2.29], "C11–Ru(s)": [2.26], "C12–Ru(s)": [2.23], "C15–Ru(s)": [2.25], "C17–Ru(s)": [2.25], "O19–Ru(s)": [2.03, 2.06]}, "own_bonds_Å": {"C1–C2": 1.47, "C2–C3": 1.46, "C2–C6": 1.46, "C6–C7": 1.46, "C7–C9": 1.42, "C9–C11": 1.46, "C11–C12": 1.43, "C11–C15": 1.46, "C6–C17": 1.46, "C15–C17": 1.43, "H4–O19": 1.26}, "bader_charge_e": -1.74, "bader_charges_e": {"C1": -0.48, "C2": -0.09, "C3": -0.35, "C6": -0.05, "C7": -0.1, "C9": -0.1, "C11": -0.07, "C12": -0.15, "C15": -0.1, "C17": -0.1, "O19": -0.9}, "work_function_eV": {"clean": 5.29, "with_it": 4.65}, "d_band_centre_of_the_bonded_atoms_when_clean_eV": -1.46, "largest_move_of_a_slab_atom_Å": 0.16, "wavenumbers_cm-1": "1607i 81 111 184 206 286 308 316 322 332 364 381 422 447 466 503 508 517 577 582 616 656 668 709 737 760 762 782 797 833 863 894 941 955 990 1052 1064 1117 1122 1170 1229 1243 1245 1294 1325 1361 1378 1393 1421 1462 2987 3001 3030 3044 3065 3078 3080", "structure_Å": "C1 0.00 0.00 1.22; C2 -1.18 -0.38 2.01; C3 -2.28 0.58 1.96; H4 -1.61 1.87 1.98; H5 -3.13 0.36 2.62; C6 -1.32 -1.82 2.18; C7 -0.13 -2.66 2.25; H8 0.79 -2.19 2.59; C9 -0.22 -4.07 2.21; H10 0.65 -4.66 2.53; C11 -1.51 -4.75 2.19; C12 -1.58 -6.18 2.24; H13 -0.69 -6.72 2.58; H14 -2.52 -6.64 2.55; C15 -2.71 -3.92 2.23; H16 -3.63 -4.39 2.59; C17 -2.62 -2.49 2.24; H18 -3.49 -1.92 2.58; O19 -0.76 2.74 1.67; Ru(s) -1.49 -0.86 -0.01; Ru(s) 1.36 -0.87 0.06; Ru(s) -0.06 1.63 0.09; Ru(s) -2.86 1.48 0.06; Ru(s) -0.02 -3.22 0.10; Ru(s) -1.45 -5.60 0.09; Ru(s) -2.88 -3.19 0.11; Ru(s) -1.44 3.83 0.10"}}, "notes": ["Whatever has over nine atoms other than H is in a wider cell than the rest. Each energy is taken against its own cell's clean slab."], "run_times": ["a search for a fragment's poses with the learned potential PET-MAD (118 atoms): 980 s on 16 vCPUs (AMD EPYC).", "a search for a step's saddles with the learned potential PET-MAD (119 atoms): 782 s on 16 vCPUs (AMD EPYC).", "rev-vdW-DF2 search for a saddle and its ends in our DFT code, with the learned potential PET-MAD choosing the steps (119 atoms): 2,008 s on 16 vCPUs (AMD EPYC).", "rev-vdW-DF2 relaxation of a slab in our DFT code (100 atoms): 82 s on 16 vCPUs (AMD EPYC).", "rev-vdW-DF2 single point on a slab in our DFT code, with a search for lower electronic states, 3 runs (100 to 119 atoms): 38 to 993 s each on 16 vCPUs (AMD EPYC).", "r²SCAN+rVV10 single point on a slab in our DFT code, with a search for lower electronic states, 2 runs (100 to 119 atoms): 295 to 455 s each on 16 vCPUs (AMD EPYC).", "optB88-vdW single point on a slab in our DFT code, with a search for lower electronic states, 2 runs (100 to 119 atoms): 97 to 146 s each on 16 vCPUs (AMD EPYC).", "RPBE single point on a slab in our DFT code, with a search for lower electronic states, 2 runs (100 to 119 atoms): 71 to 94 s each on 16 vCPUs (AMD EPYC).", "searches for saddles and their ends with a learned potential, and not DFT (119 atoms): 19 s on one shared H100.", "rev-vdW-DF2 force constants of an adsorbate by finite differences in our DFT code, 4 runs (119 atoms): 969 to 1,324 s each on 16 vCPUs (AMD EPYC)."]}